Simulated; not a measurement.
{"property": "core-level binding energies and their shifts (XPS)", "surface": "bare W(110)", "species": "ZnEt2 (diethylzinc), adsorbed whole. Its Zn is bonded to 4 W of the surface; 1 of its C is bonded to 1 W of the surface; 1 of its H is bonded to 1 W of the surface.", "structure_from": "r²SCAN+rVV10 in our DFT code relaxed it, after a search with a learned potential. It's the lowest structure found in which the adsorbate stays whole, but the search also met a lower product of a reaction. In that functional it lies at -2.23 eV from the clean slab and the free adsorbate.", "series": ["Core levels after adsorption of ZnEt2 on the close-packed faces of bare metals, changing the metal", "Core levels after adsorption of ZnEt2 on the metals, nitrides and oxides that meet in selective deposition, changing the surface"], "slab": "The slab was cut from the bulk crystal, with 4 atomic layers. The lowest 2 are held at the bulk's places. Here its cell has 64 W, Zn, 4 C and 10 H in all, on 1.13 nm², which makes 0.88 of the added species per nm².", "definition": "A binding energy is the energy that takes one electron out of that atom's core shell, with the other electrons relaxed and the nuclei held, as in the main line of an X-ray photoelectron spectrum (XPS). It counts from the Fermi level. For a shift from a gas, the clean face's work function is added. A shift is this line less the other, so that a positive one is a higher binding energy. Its initial-state part is the change in the depth of the shell's Kohn–Sham level without a hole, and its final-state part is the rest, which is negative where the hole is better screened. Satellites, multiplets and vibrations are left out.", "method": "Plane-wave PAW DFT in VASP 6.6.1, in r²SCAN, RPBE and PBEsol, all on that one structure, with a cutoff of 450 eV, real-space projectors, Gaussian smearing of 0.15 eV, a Γ-centred 3×3 mesh, and the Coulomb kernel cut off across the vacuum. The PAW files are W_sv_GW, Zn, C and H. Each energy is the difference of two self-consistent total energies, with and without the hole (ΔSCF). The hole is spherical and has no spin, and the rest of the core is frozen. The runs have no spin. The electron goes to the Fermi level. Our own classical correction, for a charge and its mirror image with the calculated dipole, takes out the repulsion of the hole's periodic images. Charges are Bader's, from critic2, and count the hole's own. They're only a rough guide to a shift, since a hole makes its atom's basin swell, and the border between two atoms of one element moves easily. So a species' gain of Bader electrons overstates what the hole draws from the slab, most of all where its atom is bonded to the surface. A bond here is a distance within about 0.4 Å of the sum of two covalent radii.", "scale": "The calculation gives only differences, so each functional is made to match one measured line of each element, which no shift depends on: Zn 2p3/2 at 1021.8 eV from the Fermi level in zinc (as given by the X-Ray Data Booklet); C 1s at 290.84 eV in CH4 gas (as given by Wang and Chong, 2025); W 4f7/2 at 31.4 eV from the Fermi level in tungsten (as given by the X-Ray Data Booklet).", "known_errors": "Our lab check was on faces of metals, clean and with atoms or small molecules. r²SCAN missed 19 measured shifts of the substrate's own top atoms by 0.07 eV on average, or 20% of their mean size (RPBE by 0.06 eV and PBEsol by 0.06 eV), and by 0.1 at most, and had the right sign in 15 of the 15 of 0.2 eV or more. It missed 34 binding energies by 0.20 eV on average, or 0.05% (RPBE by 0.26 eV and PBEsol by 0.27 eV), and by 0.7 at most. In a change of those from one species or surface to another it missed by 0.29 eV, or 23% of the changes' mean size. That met our own marks. It had no case like this one, with such a species on this sort of substrate, so these values' errors may be larger. The scale of Zn is set in a metallic crystal, and carries over to other materials less well. On such scales r²SCAN's binding energies of gases were off from measurements by -0.1 to +0.1 eV for Sn, -1.2 to -0.3 eV for Ti, -1.1 to -0.3 eV for Cr, +0.3 to +0.4 eV for Fe and +0.2 to +0.9 eV for Co (at most 0.3%), and no other element was tested. A distance between such a line and another element's has that error too, and shifts between like compounds should be surer. On the molecules by which we chose the PAW files, r²SCAN's shifts differed on average from those of all-electron PySCF, whose whole core relaxes, by 0.14 eV for Zn (6%; 3 molecules; 0.29 eV in the final-state part alone), 0.05 eV for C (1%; 10 molecules; 0.03 eV in the final-state part alone) and 0.07 eV for W (1%; 4 molecules; 0.03 eV in the final-state part alone). In tests on Al, Cu or Ru, a line moved by 0.02 eV on average and 0.07 at most with the holes twice as far apart, at the same coverage (6 holes, in PBEsol); by 0.01 eV on average and 0.02 at most with a finer k-mesh (6 holes, in PBEsol); by 0.04 eV on average and 0.14 at most with a cutoff of 600 eV and exact projectors (6 holes, in r²SCAN). At the top of a tall species the holes' distance moved one by 0.11 eV. No thicker slab of a metal was tested. No shift of a surface species from a free molecule was checked against measurements, and such a one also has the error of the face's vacuum level. The lines are for this coverage, and include the field of the species in the other cells. In three PBEsol tests outside metals, a quarter of the coverage moved a line by 0.14 to 0.37 eV, or 14 to 27% of the species' change to the vacuum level. A line also depends on its structure: bonds 0.02 Å shorter moved one molecule's Hf 4f by 0.22 eV.", "substrate": {"about": "Its own lines are of a hole in a supercell of 64 atoms of the bulk crystal, at the slab's calculated lattice. The scales' crystals have lattices of their own, so even a pure metal's line can differ a little from the one that sets its scale.", "binding_energy_eV": {"W 4f7/2": {"r²SCAN": 31.39, "RPBE": 31.39, "PBEsol": 31.39}}, "clean_face's_work_function_eV": {"r²SCAN": 4.92, "RPBE": 4.68, "PBEsol": 4.92}, "work_function_with_the_species_in_r²SCAN_eV": 4.38}, "lines": [{"line": "Zn 2p3/2", "atom": "Zn1", "which_is": "Zn in ZnEt2, bonded to 2 C, and to 4 W of the surface", "atoms_like_it_with_itself": 1, "bond_lengths_ang": {"C": [1.98, 2.25], "surface W": [2.57, 2.61, 3.0, 3.14]}, "height_over_the_clean_face's_outermost_heavy_atom_ang": 2.1, "binding_energy_eV": {"r²SCAN": 1021.14, "RPBE": 1021.17, "PBEsol": 1021.17}, "shifts": [{"from": "free ZnEt2's Zn bonded to 2 C", "eV": {"r²SCAN": -2.36, "RPBE": -2.43, "PBEsol": -2.28}, "initial-state_part_in_r²SCAN_eV": 1.02, "final-state_part_in_r²SCAN_eV": -3.38}], "in_r²SCAN": {"bader_charge_without_and_with_the_hole_e": [0.38, 0.65], "species'_gain_of_bader_electrons_with_the_hole": 0.8, "correction_for_the_hole's_images_already_included_eV": 0.0}}, {"line": "C 1s", "atom": "C2", "which_is": "C in ZnEt2, bonded to 2 H, C and Zn, and to W of the surface", "atoms_like_it_with_itself": 1, "bond_lengths_ang": {"H": [1.1, 1.12], "C": [1.52], "Zn": [2.25], "surface W": [2.34]}, "height_over_the_clean_face's_outermost_heavy_atom_ang": 2.4, "binding_energy_eV": {"r²SCAN": 283.73, "RPBE": 283.8, "PBEsol": 283.88}, "shifts": [{"from": "free ZnEt2's C bonded to 2 H, C and Zn", "eV": {"r²SCAN": -0.81, "RPBE": -0.95, "PBEsol": -0.82}, "initial-state_part_in_r²SCAN_eV": 1.82, "final-state_part_in_r²SCAN_eV": -2.63}], "in_r²SCAN": {"bader_charge_without_and_with_the_hole_e": [-0.39, -1.17], "species'_gain_of_bader_electrons_with_the_hole": 0.63, "correction_for_the_hole's_images_already_included_eV": -0.01}}, {"line": "C 1s", "atom": "C3", "which_is": "C in ZnEt2, bonded to 2 H, C and Zn", "atoms_like_it_with_itself": 1, "bond_lengths_ang": {"H": [1.09, 1.1], "C": [1.52], "Zn": [1.98]}, "height_over_the_clean_face's_outermost_heavy_atom_ang": 3.6, "binding_energy_eV": {"r²SCAN": 282.99, "RPBE": 283.11, "PBEsol": 283.17}, "shifts": [{"from": "free ZnEt2's C bonded to 2 H, C and Zn", "eV": {"r²SCAN": -1.55, "RPBE": -1.64, "PBEsol": -1.52}, "initial-state_part_in_r²SCAN_eV": 0.88, "final-state_part_in_r²SCAN_eV": -2.43}], "in_r²SCAN": {"bader_charge_without_and_with_the_hole_e": [-0.31, -1.13], "species'_gain_of_bader_electrons_with_the_hole": 0.6, "correction_for_the_hole's_images_already_included_eV": -0.07}}, {"line": "C 1s", "atom": "C4", "which_is": "C in ZnEt2, bonded to 3 H and C", "atoms_like_it_with_itself": 1, "bond_lengths_ang": {"H": [1.09, 1.09, 1.1], "C": [1.52]}, "height_over_the_clean_face's_outermost_heavy_atom_ang": 4.2, "doubt": "The hole draws much of an electron from the slab, although it lies over 4 Å above the surface. That state may be weak in a spectrum, whose main line would then lie higher.", "binding_energy_eV": {"r²SCAN": 284.3, "RPBE": 284.38, "PBEsol": 284.32}, "shifts": [{"from": "free ZnEt2's C bonded to 3 H and C", "eV": {"r²SCAN": -1.15, "RPBE": -1.26, "PBEsol": -1.17}, "initial-state_part_in_r²SCAN_eV": 0.64, "final-state_part_in_r²SCAN_eV": -1.79}], "in_r²SCAN": {"bader_charge_without_and_with_the_hole_e": [0.05, -1.09], "species'_gain_of_bader_electrons_with_the_hole": 0.51, "correction_for_the_hole's_images_already_included_eV": -0.16}}, {"line": "C 1s", "atom": "C5", "which_is": "C in ZnEt2, bonded to 3 H and C", "atoms_like_it_with_itself": 1, "bond_lengths_ang": {"H": [1.09, 1.1, 1.12], "C": [1.52]}, "height_over_the_clean_face's_outermost_heavy_atom_ang": 2.8, "binding_energy_eV": {"r²SCAN": 284.38, "RPBE": 284.41, "PBEsol": 284.38}, "shifts": [{"from": "free ZnEt2's C bonded to 3 H and C", "eV": {"r²SCAN": -1.07, "RPBE": -1.24, "PBEsol": -1.11}, "initial-state_part_in_r²SCAN_eV": 1.68, "final-state_part_in_r²SCAN_eV": -2.75}], "in_r²SCAN": {"bader_charge_without_and_with_the_hole_e": [-0.03, -1.12], "species'_gain_of_bader_electrons_with_the_hole": 0.53, "correction_for_the_hole's_images_already_included_eV": -0.02}}, {"line": "W 4f7/2", "atom": "W6", "which_is": "surface W bonded to 10 W, and to C and Zn of the species", "atoms_like_it_with_itself": 1, "bond_lengths_ang": {"W": "2.75 to 3.24", "species C": [2.34], "species Zn": [2.61]}, "height_over_the_clean_face's_outermost_heavy_atom_ang": 0.2, "binding_energy_eV": {"r²SCAN": 31.2, "RPBE": 31.2, "PBEsol": 31.21}, "shifts": [{"from": "the substrate's own line", "eV": {"r²SCAN": -0.19, "RPBE": -0.19, "PBEsol": -0.19}, "initial-state_part_in_r²SCAN_eV": -0.09, "final-state_part_in_r²SCAN_eV": -0.1}], "in_r²SCAN": {"bader_charge_without_and_with_the_hole_e": [0.25, -0.36], "correction_for_the_hole's_images_already_included_eV": 0.0}}, {"line": "W 4f7/2", "atom": "W7", "which_is": "surface W bonded to H and 10 W", "atoms_like_it_with_itself": 1, "bond_lengths_ang": {"H": [2.17], "W": "2.69 to 3.21"}, "height_over_the_clean_face's_outermost_heavy_atom_ang": 0.0, "binding_energy_eV": {"r²SCAN": 31.18, "RPBE": 31.19, "PBEsol": 31.21}, "shifts": [{"from": "the substrate's own line", "eV": {"r²SCAN": -0.21, "RPBE": -0.2, "PBEsol": -0.19}, "initial-state_part_in_r²SCAN_eV": -0.07, "final-state_part_in_r²SCAN_eV": -0.14}], "in_r²SCAN": {"bader_charge_without_and_with_the_hole_e": [0.03, -0.54], "correction_for_the_hole's_images_already_included_eV": 0.0}}, {"line": "W 4f7/2", "atom": "W8", "which_is": "surface W bonded to 10 W, and to Zn of the species", "atoms_like_it_with_itself": 3, "bond_lengths_ang": {"W": "2.67 to 3.24", "species Zn": [2.57]}, "height_over_the_clean_face's_outermost_heavy_atom_ang": 0.0, "binding_energy_eV": {"r²SCAN": 31.16, "RPBE": 31.16, "PBEsol": 31.18}, "shifts": [{"from": "the substrate's own line", "eV": {"r²SCAN": -0.23, "RPBE": -0.23, "PBEsol": -0.21}, "initial-state_part_in_r²SCAN_eV": -0.14, "final-state_part_in_r²SCAN_eV": -0.09}], "in_r²SCAN": {"bader_charge_without_and_with_the_hole_e": [0.0, -0.61], "correction_for_the_hole's_images_already_included_eV": 0.0}}], "agreement_of_the_functionals": {"shifts_whose_sign_they_agree_on": 8, "shifts_whose_sign_they_disagree_on": 0, "their_mean_span": "0.09 eV, or 10% of the shifts' mean size"}, "clean_face's_top_atoms'_binding_energies_in_r²SCAN_eV": ["W bonded to 10 W, 0.0 Å deep: 31.16", "W bonded to 14 W, 2.2 Å deep: 31.40"], "structure": {"about": "In Å, with z along the outward normal. The atoms with lines are numbered, and the rest of the species and the slab's nearest atoms follow.", "cell_ang": [[10.951, 0.0, 0.0], [-3.65, 10.325, 0.0], [0.0, 0.0, 22.0]], "atoms": ["Zn1 0.00 0.00 0.00", "C2 -1.53 -1.61 0.34", "C3 0.65 1.15 1.47", "C4 -0.50 1.88 2.16", "C5 -2.96 -1.28 0.73", "W6 -1.08 -1.38 -1.94", "W7 -3.82 -1.37 -2.07", "W8 0.79 1.26 -2.09", "H -3.24 -1.69 1.71", "H -3.16 -0.21 0.74", "H -3.72 -1.77 0.06", "H -1.35 -2.69 0.41", "H -0.90 -1.26 1.20", "H -1.24 1.19 2.55", "H -0.14 2.49 3.00", "H -1.01 2.55 1.47", "H 1.40 1.86 1.09", "H 1.18 0.47 2.15", "W 1.69 2.52 -4.28", "W -4.72 -2.65 -4.26", "W -2.87 -0.08 -4.25", "W -0.14 -0.06 -4.26", "W -0.15 3.82 -2.10", "W -6.55 -1.36 -2.10", "W 3.52 1.22 -2.11", "W -4.70 1.23 -2.10", "W -1.96 1.24 -2.11", "W 1.67 -1.36 -2.09", "W -0.15 -3.97 -2.11", "W -2.90 -3.98 -2.15", "W -1.98 -2.65 -4.27", "W -1.06 2.51 -4.26", "W 2.59 3.80 -2.11", "W 2.59 -0.07 -4.27", "W -5.61 -0.08 -4.26", "W -5.64 -3.95 -2.10", "W 0.75 -2.64 -4.25"]}, "run_times": ["the ground state of a slab in VASP, in PBEsol and then RPBE and then r²SCAN (79 atoms): 5,087 s on 16 vCPUs (Intel Xeon).", "a core hole of a slab in VASP, in PBEsol and then RPBE and then r²SCAN, 8 runs (79 atoms): 3,022 to 6,447 s each on 16 vCPUs (AMD EPYC, Intel Xeon)."]}